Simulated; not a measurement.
{"formula": "HfCrB4", "space_group": "Cmmm", "property": "magnetic moments under pressure", "method": {"name": "r²SCAN, from cells of slightly less and more volume with the shape and atoms relaxed, at 0 K", "program": "dft", "known_error": "In our tests of r²SCAN on three strongly magnetic metals, the net moment's fall with pressure was within 12% of the measured one in two of them, but three times too small in YFe₂, and in 29 crystals whose d ln m/d ln V was 1 or more, another meta-GGA found no magnetic order in half, and typically differed by a factor of two in the rest."}, "notes": ["The values leave out spin–orbit coupling.", "The remaining notes are on the crystal's structure and ground state.", "r²SCAN puts the magnetic metals Cr, Fe and Co too low in energy beside many of their compounds, so one that has been made can seem unstable, most of all where that element is among its competing phases.", "r²SCAN can give a metal moments that are too large, or that the real one lacks, and can choose the wrong order."], "structure": {"cell": {"a": 7.142, "b": 9.133, "c": 3.266}, "sites": [["Hf", "4i", 0, 0.1987, 0], ["Cr", "4g", 0.3275, 0, 0], ["B", "4h", 0.1203, 0, 0.5], ["B", "4j", 0, 0.4058, 0.5], ["B", "8q", 0.2248, 0.3409, 0.5]], "relaxed_in": "r²SCAN", "starting_structure": "a calculated one, made by putting other elements into a structure from the Materials Project or the Crystallography Open Database and relaxing it with the learned potential PET-OMat"}, "values": {"log_moment_slope_with_log_volume": 2.81, "hydrostatic_bulk_modulus_GPa": 254}, "ground_state": {"method": "r²SCAN", "program": "dft", "energy_above_hull_meV_per_atom": 22, "magnetic_order": "antiferromagnetic"}, "notes_on_the_results": {"notes": ["With 2% less and more volume (steps of 0.02 in ln V), and the shape and atoms relaxed, in the same magnetic order, the pressure changes by +5.30 and −4.88 GPa, which is a bulk modulus of 254 GPa. Each 1% of volume changes a by 0.30%, b by 0.30% and c by 0.40%.", "The integral of the spin density's size, which is 0.26 μB per atom, changes by −5.47% when squeezed and by +5.78% when stretched, so d ln m/d ln V is 2.81."]}, "run_times": {"this_property": ["r²SCAN relaxation in a fixed cell, 6 runs (24 atoms, 400 k-points, spin-polarised): from 44 s (1 step) to 96 s (4 steps) on 16 vCPUs (AMD EPYC), summing to 6.9 min."]}}